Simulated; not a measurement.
{"formula": "LaB6", "space_group": "Pm-3m", "property": "relaxed structure and ground state", "method": {"name": "optB86b-vdW", "program": "VASP 6.6.1", "in_general": "The crystal is relaxed with density functional theory in VASP, a plane-wave PAW code, using optB86b-vdW, a nonlocal van der Waals functional, with spin. DFT starts from a learned potential's guess (PET-MAD or PET-OMat) where that lies near the starting structure, and from the starting structure too where the guess goes far. A few collinear magnetic orders are tried wherever a moment survives, and the relaxation keeps the starting symmetry unless such an order lowers it. All this is at 0 K, for perfectly ordered crystals, without zero-point energy, spin–orbit coupling or a Hubbard U. VASP gives the energies, forces and stresses, and our own optimiser moves the atoms and the cell, with the stress corrected for the finite cutoff."}, "values": {"volume_Å3_per_atom": 10.2, "density_g_per_cm3": 4.74, "formation_energy_eV_per_atom": -0.577, "band_gap_eV": 0.0, "magnetic_order": "none"}, "structure": {"cell": {"a": 4.149}, "sites": [["La", "1a", 0, 0, 0], ["B", "6f", 0.1994, 0.5, 0.5]], "relaxed_in": "optB86b-vdW", "starting_structure": "a measured one from the Crystallography Open Database", "before_relaxation": {"space_group": "Pm-3m", "cell": {"a": 4.157}, "sites": [["La", "1a", 0, 0, 0], ["B", "6f", 0.1985, 0.5, 0.5]]}}, "measured": ["Measured at an unlisted temperature: a = 4.157 Å (source paper unknown; COD 2104747). The relaxed volume is 0.6% smaller. In the measured cell, the relaxed fractional coordinates put every atom within 0.01 Å of its measured place."], "notes_on_the_results": {"notes": ["Relaxed LaB₆: space group Pm-3m, 7 atoms in the primitive cell, 10.20 Å³ per atom, 4.74 g/cm³", "Neighbours: La has 24 B at 3.05 Å. B has 5 B (1 at 1.65 and 4 at 1.76 Å) and 4 La at 3.05 Å.", "Formation energy: −0.577 eV per atom, from double hcp La (space group P6_3/mmc) and α-rhombohedral B (space group R-3m).", "Magnetism: no moments survive from a start with parallel spins.", "Band gap (optB86b-vdW): none, so it is a metal. The density of states at the Fermi level, averaged over about 0.1 eV, is 0.13 per eV per atom."]}, "run_times": {"this_calculation": ["VASP, optB86b-vdW single point, 2 runs (7 atoms): 17 s (54 k-points, spin-polarised, light settings) and 35 s (686 k-points) on 16 vCPUs (Intel Xeon).", "The learned potential PET-OMat, finite-difference Hessian to precondition DFT's relaxation (7 atoms): 15 s on 4 vCPUs (AMD EPYC).", "VASP, optB86b-vdW relaxation (7 atoms, 256 k-points, 4 steps): 56 s on 16 vCPUs (AMD EPYC).", "VASP, optB86b-vdW single point with band energies (7 atoms, 686 k-points, bands at 78 k-points): 43 s on 16 vCPUs (AMD EPYC).", "Together these used 41 vCPU-minutes."]}}